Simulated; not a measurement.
{"formula": "Ti6AgIn5", "space_group": "Cmmm", "property": "orbital make-up of the electronic states", "method": {"name": "r²SCAN, with Löwdin's projections of the states", "program": "our DFT code", "known_error": "In our tests on 61 crystals, our DFT code and VASP agreed within 0.05 eV on a centre and 1 point on a share nine times in ten, but another choice of orbitals often changes a share by 10 to 60% of itself, and typically moves a centre by 0.1 eV, or by 0.3 for an early metal's d and 0.7 for a metal's p."}, "notes": ["Our DFT code projects the states on free atoms' orbitals, made orthogonal by Löwdin's method, and our own script averages over energy, so counts and shares are approximate.", "A shell's centre is the mean energy of the middle 80% of its filled states, over all its element's atoms, and its marks are the means around their 10% and 90% points. Its count includes its share of the bonds, so a formally empty shell has one too.", "Energies are from the Fermi level, and states are counted down to −12 eV, or −17 for Ti 3d, In 5s and In 5p. A shell may have gaps between its marks, so its centre is a mean and needn't be a level. Weight in a distant band can pull a mark far out, and the centre too.", "Densities of states are of both spins, and are converged to about 5%, except beside narrow peaks and in dips. Those at the Fermi level are averaged over about 0.1 eV, so beside a steep edge they take in its tail.", "The rest of the states lies in shells that aren't named, such as most elements' outer s, or in no orbital, as between the atoms. Most metals' empty p shells aren't projected on, so their neighbours' counts and shares take in part of that weight.", "These states are calculated without spin–orbit coupling, which would split In 5p.", "The remaining notes are on the crystal's structure and ground state.", "r²SCAN can give a metal moments that are too large, or that the real one lacks, and can choose the wrong order."], "structure": {"cell": {"a": 4.185, "b": 12.563, "c": 8.664}, "sites": [["Ti", "4k", 0, 0, 0.2484], ["Ti", "8n", 0, 0.3343, 0.246], ["Ag", "2b", 0.5, 0, 0], ["In", "2c", 0.5, 0, 0.5], ["In", "4i", 0, 0.1603, 0], ["In", "4j", 0, 0.1669, 0.5]], "relaxed_in": "r²SCAN", "starting_structure": "a calculated one from the Alexandria database"}, "values": {"filled_shells": {"Ti 3d": {"electrons_per_atom": 2.9, "centre_eV": -1.69, "lower_mark_eV": -4.0, "upper_mark_eV": -0.5}, "Ag 4d": {"electrons_per_atom": 9.7, "centre_eV": -5.34, "lower_mark_eV": -5.8, "upper_mark_eV": -4.3}, "In 5s": {"electrons_per_atom": 1.1, "centre_eV": -6.43, "lower_mark_eV": -9.0, "upper_mark_eV": -2.9}, "In 5p": {"electrons_per_atom": 2.5, "centre_eV": -3.23, "lower_mark_eV": -7.1, "upper_mark_eV": -1.1}}, "states_at_the_fermi_level_per_eV_per_atom": 0.27, "mean_states_per_eV_per_atom_in_ranges_from_the_fermi_level": {"−1.5 to 0 eV": 0.6, "−0.3 to 0 eV": 0.29, "0 to 0.3 eV": 0.37, "0 to 1.5 eV": 1.2}, "shares_at_the_fermi_level_percent": {"Ti 3d": 81, "In 5p": 12, "Ag 4d": 1, "In 5s": 1, "the rest": 5}, "states_at_the_fermi_level_per_eV_per_atom_of_its_element": {"Ti 3d": 0.44, "Ag 4d": 0.042, "In 5s": 0.005, "In 5p": 0.079}}, "ground_state": {"method": "r²SCAN", "program": "our DFT code", "energy_above_hull_meV_per_atom": 0, "magnetic_order": "antiferromagnetic"}, "notes_on_the_results": {"notes": ["Within 1.5 eV of the Fermi level the density of states, per eV and atom and averaged over about 0.1 eV, is highest (1.73) at +1.35 eV. Within 1.5 eV of the Fermi level it is lowest (0.27) at the Fermi level."]}, "run_times": {"this_property": ["Our DFT code, r²SCAN single point with density of states (12 atoms, 324 k-points, 2,312-point k-mesh for the density of states, spin-polarised): 3.8 min on 16 vCPUs (AMD EPYC)."]}}